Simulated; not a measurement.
{"formula": "YCuSe2", "space_group": "C2/m", "property": "point defect", "of": {"defect": "Y vacancy"}, "method": {"name": "r²SCAN supercell at one k-point, searched from several starting structures in PBEsol, corrected for its size, and set against HSE06's band edges", "program": "VASP 6.6.1, with our DFT code for the band edges and the permittivity, and pydefect 0.10.1 for the correction"}, "notes": ["Charges from +1 to −3 were calculated, in a supercell of 48 atoms whose images lie 9.6 Å apart. There, at one mean-value k-point, away from Γ, VASP relaxed 27 defect structures with PBEsol, and then, with r²SCAN, the best at each charge that the defect held. A relaxation stops, often at its first step in the second functional, once it is predicted to gain under 4 meV more in the first or 8 meV in the second, and that gain is counted. One that runs out of steps may have up to 50 meV left. The size correction (after Kumagai and Oba) uses a static permittivity of 11.2 to 15.9 by axis.", "At a charge of −1 or above, the vacancy's holes can bond the anions around it in many ways. So further starting structures brought those anions together, or moved one towards the empty site. The most promising new structures, if any, were also relaxed in r²SCAN, and count where it finds them clearly lower. A still lower one isn't ruled out.", "The remaining notes are on the crystal's structure and ground state.", "r²SCAN puts Cu's and Ag's filled d levels too high, so such a compound's gap is typically 0.6 to 1.1 eV too narrow, and can close."], "caution": "Some of these results are doubtful; see the notes after them.", "structure": {"cell": {"a": 14.556, "b": 4.07, "c": 7.088, "beta": 117.98}, "sites": [["Y", "4i", 0.2496, 0, 0.255], ["Cu", "4i", 0.0642, 0, 0.4056], ["Se", "4i", 0.1267, 0, 0.7954], ["Se", "4i", 0.3805, 0, 0.7058]], "relaxed_in": "r²SCAN", "starting_structure": "a guess, made by putting other elements into another crystal's structure, and relaxing or resizing it with learned potentials"}, "values": {"host_band_gap_eV": 1.97, "stable_charges": null, "transition_levels": [{"charges": "-2/-3", "above_valence_band_eV": null, "below_conduction_band_eV": null}], "formation_energy_with_fermi_level_at_valence_band_top_eV": {"+1": 2.74, "-1": 3.32, "-2": null, "-3": 3.93}, "formation_energy_with_fermi_level_in_mid_gap_eV": 0.98, "growth_for_these_energies": {"favours_the_defect": "most", "chemical_potentials_from_elements_at_0_K_eV": {"Y": -4.78}, "in_equilibrium_with": ["elemental Cu", "solid Cu₃Se₂ from the Materials Project", "solid Y₂Se₃ from the Materials Project"]}}, "ground_state": {"method": "r²SCAN", "program": "our DFT code", "energy_above_hull_meV_per_atom": 3, "magnetic_order": "none"}, "notes_on_the_results": {"notes": ["Aligned by the mean electrostatic potential, HSE06's valence-band top lies 0.46 eV below r²SCAN's, and its conduction-band bottom 0.09 eV above r²SCAN's, whose gap is 1.42 eV with the supercell's settings. Unless it is said below, a deep level stays put while those edges move, so its depth changes by that edge's shift.", "The level (−2/−3) isn't settled: at a charge of −2, the search for a trapped hole found only one that has at most a quarter of its orbital on any one atom, and whose depth this method can't give. Such a carrier can still be a small polaron that one atom shares with its neighbours. By r²SCAN or r²SCAN+rVV10, with the self-interaction taken out, most that we examined had over two thirds of their orbital on seven atoms. Whatever that state's energy, the charges −1 and −3 cross 0.31 eV above the valence-band top and 1.66 eV below the conduction-band bottom.", "At a charge of −3, its 6 nearest Se (at first 2.85 to 2.89 Å away) move about 0.05 Å outwards, and its 3 nearest Cu (at first 3.34 Å away) move about 0.1 Å inwards. At a charge of −1, one Se atom nearby moves 1.0 Å towards the site, and then has 1 Cu at 2.44 Å, 1 Se at 2.46 Å and 2 Y at 2.83 to 3.11 Å, while one other Se atom moves 0.8 Å towards the site. At a charge of +1, one Se atom nearby moves 2.3 Å, into the empty site, and then has 2 Se at 2.50 Å.", "These energies put the crystal 3 meV per atom above its competing phases of other formulas, which is within the functional's error, so it is taken as level with them, which narrows the chemical potentials' range or fixes them.", "The following capture's numbers are only for information, and aren't settled, since the energy of one of its two charges isn't. At a charge of +1 the defect can capture an electron from the conduction-band bottom, which frees 1.40 eV. The atoms then rearrange, by 20.1 amu^½ Å in mass-weighted distance, and give 1.41 eV to phonons, which is more than that, so it gives off no light. Of that relaxation, 0.08 eV is the correction for the cell's size, mostly for the ions' polarisation beyond it. The motion and its forces are only those within the cell. An atom moves by 1.5 Å or more, so that distance is too long if a like site lies nearer. By the forces that set off that motion, the phonons' mean energy is 9 meV, and so the Huang–Rhys factor is 157. The two states' parabolas cross 0.00 eV up, which is the classical barrier to capture without light. Any error in HSE06's gap passes into these energies. This capture is at the level (+1/0), 0.57 eV above the valence-band top and 1.40 eV below the conduction-band bottom. That isn't among the levels above, since the state at a charge of 0 misses being stable by 0.28 eV where it comes nearest. In that state, with one unpaired electron and 43% of the atoms' spin on two Se and four Cu, one Se atom nearby moves 1.0 Å towards the site, and then has 1 Cu at 2.44 Å, 1 Se at 2.46 Å and 2 Y at 2.85 to 3.11 Å, while one other Se atom moves 0.8 Å towards the site.", "These further numbers aren't settled. At a charge of −2 the search for a trapped hole found one that is bound by 0.58 eV, but only 25% of it lies on its leading atom. The distortion that traps the hole costs 0.36 eV, so that its light would peak at 1.03 eV.", "With the Fermi level at the conduction-band bottom, Cu on Y's site and a distant vacancy of Cu together cost 0.7 eV less, so there this vacancy may turn into such a pair. Whether a charge more positive than −2 is stable isn't known, since that turns on an energy that this method can't give.", "These numbers aren't settled, and are only for information. The charges that came out stable are +1, −1 and −3. With the Fermi level at the valence-band top, the formation energy came out at 3.31 eV at a charge of 0 and 3.68 eV or less at −2. A bound isn't a run's energy, but that of the next charge with a weakly bound carrier added. Counted from the valence-band top, the runs put the level (+1/−1) at 0.29 eV and the level (−1/−3) at 0.30 eV.", "With the Fermi level less than 0.66 eV below the conduction-band bottom its energy is below zero, so it would form until it had pushed the Fermi level back.", "The size correction reaches 1.8 eV, so the energy at a charge of −3 is less sure. Only the nearest neighbours are listed, so longer bonds may be left out."], "on_the_method": {"known_error": "This sort of defect wasn't checked systematically, but donors' levels deeper than 0.1 eV were 0.4 eV from measured ones on average, and anion vacancies' 0.6 eV; formation energies were 0.5 eV off for Schottky and Frenkel pairs, nearly all in halides, and a like calculation of neutral oxygen vacancies was 0.8 eV off."}}, "run_times": {"this_property": ["Our DFT code, r²SCAN single point (8 atoms, 48 k-points): 8 s on 4 vCPUs (Intel Xeon).", "Our DFT code, HSE06 single point with band energies (8 atoms, 108 k-points, bands at 2 k-points): 66 s on 16 vCPUs (AMD EPYC).", "Our DFT code, r²SCAN single point with band energies (8 atoms, 108 k-points, bands at 4 k-points): 11 s on 4 vCPUs (Intel Xeon).", "Our DFT code, r²SCAN DFPT Γ-point phonons, permittivity and Born charges with their ground state (8 atoms, 135 k-points, further k-points of its own for the field's response): 59 s on 16 vCPUs (AMD EPYC).", "pydefect, finite-size charge corrections, 33 runs: 2 to 4 s each on 4 vCPUs (AMD EPYC), summing to 87 s.", "Its runs, timed or not, include those on the perfect crystal, and any on an element, but not those behind its hull of competing phases."]}}